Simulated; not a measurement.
{"formula": "VS2", "space_group": "P6_3mc", "property": "Bader charges", "method": {"name": "r²SCAN+rVV10, with Bader's analysis of the density", "program": "our DFT code", "known_error": "In our tests on over 100 crystals, our DFT code's and VASP's mean charges of an element differed by 0.01 e in the median, and by about 0.3 e at most, in perchlorates, where our DFT code's match a calculation with all the electrons."}, "notes": ["A Bader charge is not an oxidation state: in a salt it's usually smaller, and in an alloy it also counts how the atoms share the space.", "Our own script averages the atoms' charges, and gives any maximum of the density on a bond between two like atoms of a non-metal or metalloid to those atoms.", "The remaining notes are on the crystal's structure and ground state.", "r²SCAN+rVV10 can choose the wrong magnetic order, or give one to a crystal that really has none."], "caution": "The crystal's structure or ground state is in some doubt; see the notes after the results.", "values": {"mean_charges_e": {"V": 1.51, "S": -0.76}, "mean_basin_volumes_Å3": {"V": 8.8, "S": 22.0}}, "structure": {"cell": {"a": 3.176, "c": 24.196}, "sites": [["V", "2b", "1/3", "2/3", 0], ["V", "2b", "1/3", "2/3", 0.2492], ["S", "2a", 0, 0, 0.061], ["S", "2a", 0, 0, 0.4387], ["S", "2b", "1/3", "2/3", 0.6881], ["S", "2b", "1/3", "2/3", 0.8104]], "relaxed_in": "r²SCAN+rVV10", "starting_structure": "a calculated one from the Open Quantum Materials Database"}, "ground_state": {"method": "r²SCAN+rVV10", "program": "our DFT code", "energy_above_hull_meV_per_atom": 13, "magnetic_order": "ferrimagnetic", "kind_of_order_is_decided_in_this_method": false}, "notes_on_the_results": {"notes": ["The remaining notes are on the crystal's structure and ground state.", "The crystal's relaxation began in space group C222_1 with 12 atoms in the primitive cell, and didn't keep that symmetry, though it ended within 0.03 Å of some that it had lacked.", "The magnetic order is undecided, since the lowest states are too close to rank with confidence. Its opposed V moments are equal, as in an antiferromagnet, and it counts as ferrimagnetic only because no symmetry relates their sites.", "Calculated moments can open a gap as narrow as this crystal's in one that is really a metal, as r²SCAN's do in TaSe₂, though a real gap may also be wider."]}, "run_times": {"this_property": ["Our DFT code, r²SCAN+rVV10 single point with Bader charges (12 atoms, 512 k-points, spin-polarised): 2.2 min on 16 vCPUs (AMD EPYC)."]}}